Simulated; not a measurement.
{"formula": "Rh2NbSn", "space_group": "I4/mmm", "property": "relaxed structure and formation energy", "method": {"name": "r²SCAN", "program": "dft", "known_error": "On alloys and other crystals with few anions or none in our tests, it missed measured formation enthalpies by 0.05 eV per atom and volumes by 1.5% on average. Its competing phases and elements may have used any of our builds. Put on one zero, their energies agreed within 0.13 meV per atom in nine of ten, but about one magnetic run in fifty ended in another state."}, "notes": ["A learned potential took the relaxation's first steps, and DFT finished it. No distortion of lower symmetry was looked for, except any that an order of spins or orbitals brings, so the crystal may be unstable against one.", "The values with spin–orbit coupling rest on a further run, with no atom moved and the spins started along c. All the others leave it out.", "The hull is built from a list of measured and predicted phases of these elements, in the same method. Most of those were relaxed by a learned potential and then loosely by DFT, which in a few left the potential's cell as it was.", "In our tests the cohesive energies of 22 transition metals missed by 0.4 eV per atom on average, and a compound carries its elements' errors in proportion.", "The states at the Fermi level are averaged over about 0.1 eV.", "r²SCAN puts grey tin, the reference for Sn, about 0.1 eV per atom too far below white tin, the metal (against the real difference in Mehl et al., arXiv:2010.07168). So a metal's formation energy can be about 0.1 eV too high for each Sn atom, as our fit to measured intermetallics also finds, with a wide scatter. That changes its energy above the hull only where elemental Sn is a competing phase."], "caution": "Some of these results are doubtful; see the notes after them.", "structure": {"cell": {"a": 4.111, "c": 7.633}, "sites": [["Rh", "4d", 0, 0.5, 0.25], ["Nb", "2a", 0, 0, 0], ["Sn", "2b", 0, 0, 0.5]], "relaxed_in": "r²SCAN", "before_relaxation": {"source": "a calculated one, made by putting other elements into a structure from the Materials Project or the Crystallography Open Database and relaxing it with the learned potential PET-OMat", "space_group": "I4/mmm", "cell": {"a": 4.134, "c": 7.729}, "sites": [["Rh", "4d", 0, 0.5, 0.25], ["Nb", "2a", 0, 0, 0], ["Sn", "2b", 0, 0, 0.5]]}}, "values": {"formation_energy_eV_per_atom": -0.499, "energy_above_hull_meV_per_atom": 65, "cohesive_energy_eV_per_atom": 5.64, "band_gap_eV": 0.0, "states_at_fermi_level_per_eV_per_atom": 0.56, "unenhanced_sommerfeld_coefficient_mJ_per_K2_per_mol_of_atoms": 1.33, "density_g_per_cm3": 10.75, "volume_Å3_per_atom": 16.13, "magnetic_order": "ferromagnetic", "kind_of_order_is_decided_in_this_method": false, "net_moment_μB_per_formula_unit": 0.56, "formation_energy_with_spin_orbit_eV_per_atom": -0.496, "band_gap_with_spin_orbit_eV": 0.0, "states_at_fermi_level_with_spin_orbit_per_eV_per_atom": 0.58, "dimensions_of_bonding": 3, "is_polar": false, "nearest_neighbours_Å": {"Rh–Nb": 2.8, "Rh–Sn": 2.8}, "neighbours": {"Rh": "4 Nb at 2.80 Å, 4 Sn at 2.80 Å and 4 Rh at 2.91 Å [cuboctahedron]", "Nb": "8 Rh at 2.80 Å and 4 Sn at 2.91 Å [cuboctahedron]", "Sn": "8 Rh at 2.80 Å and 4 Nb at 2.91 Å [cuboctahedron]"}, "lowest_mixture_of_other_formulas": [{"formula": "NbRhSn", "space_group": "F-43m", "share_of_atoms": 0.5, "formation_energy_eV_per_atom": -0.579}, {"formula": "NbRh3", "space_group": "P6_3/mmc", "share_of_atoms": 0.333, "formation_energy_eV_per_atom": -0.582, "structure_is_from": "the Materials Project"}, {"formula": "RhSn", "space_group": "Pnma", "share_of_atoms": 0.167, "formation_energy_eV_per_atom": -0.488, "structure_is_by_analogy": true}], "energy_above_that_mixture_meV_per_atom": 65}, "notes_on_the_results": {"notes": ["The formation energy is relative to fcc Rh, bcc Nb and grey Sn.", "The RhSn in the mixture lies 27 meV per atom below a measured form, which is in space group P2_13 (COD 1538742).", "Learned potentials relaxed some other structures of this formula and put them higher, and DFT didn't calculate them. The nearest is in space group Fm-3m, and is estimated to lie about 105 meV per atom higher.", "The relaxed crystal is itself among the listed phases, one built by analogy.", "The magnetic order is undecided, since the lowest states are too close to rank with confidence. DFT often gives a metal weak moments that the real one lacks, so this one's may not be real."]}, "run_times": {"relaxation_and_ground_state": ["The learned potential PET-MAD, first guess at the structure, which DFT may not use (4 atoms): 12 s on 4 vCPUs (AMD EPYC).", "r²SCAN single point, 10 runs: from 6 s (4 atoms, 128 k-points, spin-polarised) to 23 s (8 atoms, 432 k-points, spin-polarised, light settings) on 4 vCPUs (AMD EPYC), summing to 2.1 min.", "r²SCAN single point, 4 runs (8 atoms, spin-polarised): from 8 s (432 k-points, light settings) to 42 s (1,728 k-points) on 16 vCPUs (AMD EPYC), summing to 75 s.", "r²SCAN relaxation (4 atoms, 600 k-points, spin-polarised, 5 steps): 20 s on 4 vCPUs (AMD EPYC).", "r²SCAN relaxation, 3 runs: from 14 s (4 atoms, 3,456 k-points, 6 steps) to 51 s (8 atoms, 1,728 k-points, spin-polarised, 4 steps) on 16 vCPUs (AMD EPYC), summing to 86 s.", "r²SCAN single point with band energies (4 atoms, 3,456 k-points, bands at 301 k-points, spin-polarised): 16 s on 16 vCPUs (AMD EPYC).", "r²SCAN single point with density of states (4 atoms, 2,000 k-points, spin-polarised): 22 s on 4 vCPUs (AMD EPYC).", "r²SCAN+SOC single point with density of states (4 atoms, 2,000 k-points): 19 s on 16 vCPUs (AMD EPYC).", "Together these used 64 vCPU-minutes."]}}